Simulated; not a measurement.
{"material": "amorphous Hf₃₃Ta₃₀Al₂₇La₁₀ oxide", "family": "amorphous high-κ oxides", "design": {"base": "Hf", "second": "La", "second_percent": 10, "third": "Ta", "third_percent": 30, "fourth": "Al", "fourth_percent": 27, "nitrogen": 0}, "nominal_atomic_percent": {"Al": 9.11, "Hf": 11.13, "La": 3.37, "O": 66.27, "Ta": 10.12}, "method": "The learned potential PET-MAD-S 1.6 cooled 6 melts of about 99 atoms (starting temperature 4200 to 4500 K) at 92 to 98 K/ps, with its pressure corrected to DFT's, to 45% of their starting temperature, and then to 300 K in a few ps. r²SCAN+rVV10 then relaxed each glass's atoms and volume at 0 K. Springs kept the hot anions from pairing. So fast a quench leaves more disorder than a real glass has, and the composition may really crystallise or unmix. VASP then calculated the cells in r²SCAN+rVV10 at one k-point, without spin. A cell counts as relaxed if no force is over 0.15 eV/Å. A learned potential proposes how the ions follow a strain or a field, and directions in which it slides are pinned. That can leave one cell's modulus a fifth too high. The moduli are Voigt's averages, an upper bound. Neighbours are counted within 1.32 times the cation's usual distance to its three nearest anions, and their means are over the cations. The mean bond length averages each kind of bond's median. The formation energy is from the elements' crystals and molecules, whose runs had their own cutoff and k-meshes, with no correction. The electrons' responses are plain r²SCAN's. The spectrum is of independent electrons on a finer mesh, with the empty bands raised by HSE06's shift. Tauc's line is fitted where α is 30,000 to 200,000 per cm, and no gap is given where it ends well below the cells' lowest transitions. The index is at 633 nm, from ε∞ in a finite field, with that spectrum's dispersion.", "check_against_measurements": {"summary": "Against measurements on dense films and bulk glasses of oxides and oxynitrides, this method's mean error, and its root-mean-square error in a change, were: density 1% low and 5% (45 cases); Young's modulus 18% low and 21% (29 cases); index 1% high and 3% (34 cases); dielectric constant κ 3% low and 37% (76 cases); Tauc gap 13% low and 23% (31 cases, and 1 with no value). Over amorphous materials of all sorts, they were 1% high and 2% for 50 bond lengths, and 1% high and 13% for 53 coordination numbers. No formation energy or thermal conductivity was compared.", "properties": {"density": {"bar": "met", "least_change_taken_as_resolved": "12%"}, "Young's modulus": {"bar": "missed, with an error in a change of 21% (23% among films), against a bar of 11% and 64% for predicting no change", "least_change_taken_as_resolved": "26%"}, "refractive index": {"bar": "missed, with an error in a change of 4.1% among films, against a bar of 3.5% and 19% for predicting no change", "least_change_taken_as_resolved": "7%"}, "dielectric constant κ": {"bar": "missed, with an error in a change of 37% (45% among films), against a bar of 15% and 90% for predicting no change", "least_change_taken_as_resolved": "57%"}, "Tauc gap": {"bar": "missed, with an error in a change of 23%, against a bar of 9% and 39% for predicting no change", "least_change_taken_as_resolved": "26%"}, "mean bond length": {"bar": "missed, with an error in a change of 2.7% among films, against a bar of 2% and 22% for predicting no change", "least_change_taken_as_resolved": "4%"}, "mean coordination number": {"bar": "missed, with an error in a change of 13% (15% among films), against a bar of 10% and 69% for predicting no change", "least_change_taken_as_resolved": "17%"}}}, "density_g_per_cm3": {"mean": 7.399, "standard_error": 0.059, "cells": 6}, "youngs_modulus_gpa": {"mean": 123.255, "standard_error": 6.848, "cells": 6}, "refractive_index": {"mean": 2.015, "standard_error": 0.012, "cells": 4}, "static_dielectric_constant": {"mean": 17.498, "standard_error": 0.782, "cells": 4}, "tauc_gap_ev": {"mean": 4.976, "standard_error": 0.027, "cells": 4}, "mean_coordination": {"mean": 5.925, "standard_error": 0.057, "cells": 6}, "mean_bond_length_angstrom": {"mean": 2.065, "standard_error": 0.005, "cells": 6}, "formation_energy_ev_per_atom": {"mean": -3.396, "standard_error": 0.005, "cells": 6}, "reuss_lower_bound_on_youngs_modulus_gpa": 107.847, "neighbours": {"Al": {"O": {"number": 4.722, "median_distance_angstrom": 1.82}}, "Hf": {"O": {"number": 6.455, "median_distance_angstrom": 2.105}}, "La": {"O": {"number": 8.2, "median_distance_angstrom": 2.552}}, "O": {"Al": {"number": 0.649, "median_distance_angstrom": 1.82}, "Hf": {"number": 1.084, "median_distance_angstrom": 2.105}, "La": {"number": 0.417, "median_distance_angstrom": 2.552}, "Ta": {"number": 0.865, "median_distance_angstrom": 1.965}}, "Ta": {"O": {"number": 5.667, "median_distance_angstrom": 1.965}}}, "spectrum": {"note": "Near and below the gap it includes the defect states that so fast a quench leaves.", "photon_energy_ev": [4.0, 4.5, 5.0, 5.5, 6.0, 6.5, 7.0, 7.5, 8.0], "epsilon_2": [0.0, 0.0, 0.045, 0.384, 1.289, 2.538, 3.769, 4.119, 4.353]}, "notes_on_the_results": {"remarks": ["HSE06's highest filled and lowest empty levels at Γ, which may be a defect's, lie 4.93, 4.85, 4.99, 4.64 eV apart in the cells. It puts the six levels on each side of the gap 1.11 eV further apart, on average, than r²SCAN does.", "Tauc's line is fitted to the cells' mean r²SCAN spectrum of independent electrons, raised by that much, where α is 30,000 to 200,000 cm⁻¹. α first reaches 10,000 cm⁻¹ at 5.15 eV and 100,000 cm⁻¹ at 5.80 eV.", "The cells' own indices are 1.996, 2.038, 1.993, 2.034, and those cells' mean density is 7.420 g/cm³."]}, "run_times": ["melt and quench on the learned potential PET-MAD-S 1.6 (with VASP's single points, to correct its pressure), 6 runs (98 to 103 atoms): 5,020 to 6,305 s each on 4 vCPUs (AMD EPYC).", "r²SCAN+rVV10 relaxation in VASP, 6 runs (98 to 103 atoms): 268 to 1,763 s each on 16 vCPUs (AMD EPYC, Intel Xeon).", "r²SCAN response to a field in VASP, 4 runs (98 atoms): 2,734 to 3,193 s each on 16 vCPUs (AMD EPYC).", "r²SCAN response to a field in VASP (again, by damped steps, as the Born charges had missed their sum rule) (98 atoms): 1,782 s on 16 vCPUs (Intel Xeon).", "r²SCAN+rVV10 force constants in VASP, 4 runs (98 atoms): 618 to 2,576 s each on 16 vCPUs (AMD EPYC).", "r²SCAN+rVV10 elastic constants in VASP, 6 runs (98 to 103 atoms): 982 to 2,451 s each on 16 vCPUs (AMD EPYC, Intel Xeon).", "HSE06 levels in VASP, 4 runs (98 atoms): 178 to 370 s each on 16 vCPUs (AMD EPYC, Intel Xeon).", "r²SCAN optical spectrum in VASP, 4 runs (98 atoms): 680 to 1,467 s each on 16 vCPUs (AMD EPYC, Intel Xeon)."]}